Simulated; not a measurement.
{"series": "Guests making the same hops into vacancies of amorphous Ru₅₀Ta₅₀, in which only the guest changes", "guest": "Na", "host": "amorphous Ru₅₀Ta₅₀", "what": "One Na atom on a site of Ru or Ta, hopping into a vacancy of that site's element beside it. A real glass needn't diffuse by vacancies, which can close up, above all when it's warm.", "method": "Plane-wave PAW DFT in our DFT code, in neutral cells at the host's own lattice, with a Gaussian smearing of 0.1 eV and no vibrational terms. r²SCAN relaxed the atoms to about 0.025 eV/Å, and ran climbing-image elastic bands to 0.06, at the one k-point (¼, ¼, ¼) and without the program's default test that a top has only one unstable direction. Its energies are single points with a search for lower electronic states, on a shifted 2×2×2 mesh, with a smooth cutoff centred on 510 eV, and are extrapolated to no smearing. PBEsol and RPBE have the same structures, scaled to the host's volume in that functional, with no relaxation or search of their own, so a very low barrier can come out negative. They start from r²SCAN's state, or for a foreign guest from V to Ni afresh, with a moment on it.", "search": "The learned potential PET-MAD-S 1.6 tried 24 random vacancies, each with up to three of its nearest like atoms. 15 stayed open at both ends of a hop with a barrier, and each took its easiest such hop. r²SCAN ran 12 of them for the host's own atom, and these are among those that it confirmed. So they aren't a fair sample of all its sites, and probably favour that atom over a guest. A guest starts from that atom's band. The potential also relaxed three bowed paths for it, and r²SCAN ran the lowest that went another way, if that was about as low. Other neighbours' hops, and the vacancy's way back round the guest, weren't tried.", "definitions": "The substitution energy is that of exchanging a host atom for the guest, with both elements as reservoirs. It and the binding count from any lower state to which the host relaxed once its atom was put back (host_settled_by_eV). A vacancy's formation energy is against its own element too. The binding is positive where the guest makes the vacancy cheaper to form. The barrier is the path's top over its start. The activation over the host's own atom is the guest's barrier, less that atom's on the same hop and less the binding. An element's reference is its crystal, relaxed in each functional: body-centred cubic Na; hexagonal close-packed Ru; body-centred cubic Ta. A rate is (kT/h) exp(−barrier/kT), with that prefactor assumed, for a guest that is already at the start. It ignores the hop back, and so is no rate of diffusion. Neighbours lie within 0.45 Å of the sum of the two covalent radii. Charges and volumes are Bader's, and are null where the program warned of unstable basins at or beside the guest, and for Be, whose charges proved erratic. Moments are Hirshfeld's, and in a host that is otherwise no magnet a small one on the cell alone may be an artefact. atoms_near lists those within 3.6 Å of the guest, by their x, y and z from it in Å. band is at the one k-point, and gives each image's distance of the guest from its start in Å, and its energy in eV. Of the other bands, an unfinished one was usually stopped as too high, so its top is no saddle, and one to no well ends under 0.05 eV below its top. band's_warnings are the program's own codes. estimated_change_at_a_relaxed_volume_eV comes from the pressures and the bulk modulus, and isn't included in any value.", "lab_check": "This missed its check. In 14 cases in glasses of metals alone, changes between guests in the main method's mean activation over the host's own atom were set against those in measured activation energies of diffusion (Hahn et al., 1987; Dörner and Mehrer, 1991; Sharma et al., 1994; Faupel et al., 2003). They were off by a mean of 0.28 eV, or 99% of their measured size, and 3 of the 6 over 0.3 eV had the right sign. No barrier, binding, substitution energy or vacancy's energy was checked by itself.", "known_errors": "Sites differ, and one guest's barriers in one host scatter by a median 60% of their mean. A missed path leaves a barrier too high. Twice as many bowed paths from another seed moved 48 barriers by a mean of 0.000 eV (0.0% of their mean size). Going from the one k-point to the mesh moved 1309 barriers of voids and vacancies by a mean of 0.05 eV (5% of their mean size), and a 3×3×3 mesh then moved 16 voids' barriers by a mean of 0.02 eV (1% of their mean size). VASP's r²SCAN, on the same structures, differed from 23 barriers by a mean of 0.005 eV (0.5% of their mean size). The test of a top's order left 13 voids' barriers unchanged, 12 of them in metallic glasses. Three more, in trial cells of nitrides, gave no comparison, as the repeat found a lower start. No larger cell was tried.", "the_host": {"cells": "3 periodic cells with no surface, chosen from four or five for a low energy and no strong Bragg peak, though so small a cell can be partly ordered or demixed. Learned potentials quenched them from the melt (NEP89, under 1 GPa, at about 9 K/ps; PET-MAD-S 1.6 at about 60 and 70 K/ps). The learned PET-MAD-S 1.6 annealed each briefly and kept whichever of 550 or more local disturbances, swaps of unlike atoms among them, lowered it, and r²SCAN relaxed it to about zero stress. Such a glass can still settle further, and a deposited film can be more porous, less pure or crystalline.", "atoms_in_a_cell": {"Ru": 50, "Ta": 50}, "in_r²SCAN_without_spin": {"density_g_cm3": 14.5, "one_cell's_rough_bulk_modulus_GPa": 250, "states_at_the_Fermi_level_per_eV_and_atom": 0.72, "mean_Bader_charges_e": {"Ru": -1.0, "Ta": 1.0}}}, "over_the_hops": {"on_Ru_sites": {"substitution_energy_eV": {"count": 2, "mean": {"r²SCAN": 3.22, "PBEsol": 3.34, "RPBE": 3.25}, "r²SCAN's_range": [3.15, 3.3], "r²SCAN's_standard_error": 0.08, "methods'_agreement_beyond_0.05_eV": {"on_each_member's_sign": {"agree": 2, "disagree": 0}, "on_each_pair's_order": {"agree": 1, "disagree": 0}}}, "binding_to_the_vacancy_eV": {"count": 1, "mean": {"r²SCAN": 0.28, "PBEsol": 0.33, "RPBE": 0.31}, "methods'_agreement_beyond_0.05_eV": {"on_each_member's_sign": {"agree": 1, "disagree": 0}}}, "barrier_eV": {"count": 1, "mean": {"r²SCAN": 0.19, "PBEsol": 0.13, "RPBE": 0.14}, "methods'_agreement_beyond_0.05_eV": {"on_each_member's_sign": {"agree": 1, "disagree": 0}}}, "activation_over_the_host's_own_atom_eV": {"count": 1, "mean": {"r²SCAN": -1.28, "PBEsol": -1.28, "RPBE": -1.21}, "methods'_agreement_beyond_0.05_eV": {"on_each_member's_sign": {"agree": 1, "disagree": 0}}}}, "on_Ta_sites": {"substitution_energy_eV": {"count": 2, "mean": {"r²SCAN": 2.67, "PBEsol": 2.82, "RPBE": 2.7}, "r²SCAN's_range": [2.49, 2.85], "r²SCAN's_standard_error": 0.18, "methods'_agreement_beyond_0.05_eV": {"on_each_member's_sign": {"agree": 2, "disagree": 0}, "on_each_pair's_order": {"agree": 1, "disagree": 0}}}, "binding_to_the_vacancy_eV": {"count": 1, "mean": {"r²SCAN": 0.21, "PBEsol": 0.17, "RPBE": 0.22}, "methods'_agreement_beyond_0.05_eV": {"on_each_member's_sign": {"agree": 1, "disagree": 0}}}, "barrier_eV": {"count": 1, "mean": {"r²SCAN": 0.23, "PBEsol": 0.23, "RPBE": 0.2}, "methods'_agreement_beyond_0.05_eV": {"on_each_member's_sign": {"agree": 1, "disagree": 0}}}, "activation_over_the_host's_own_atom_eV": {"count": 1, "mean": {"r²SCAN": -1.16, "PBEsol": -0.95, "RPBE": -1.09}, "methods'_agreement_beyond_0.05_eV": {"on_each_member's_sign": {"agree": 1, "disagree": 0}}}}}, "hops": [{"hop": 1, "cell": 1, "between_sites_of": "Ru", "no_barrier": "From both sites the guest relaxed to within 1 Å of one place, so it makes no hop between them.", "no_binding": "The guest's places with and without the vacancy are 2.8 Å apart, so the difference between two sites would count as binding.", "doubts": ["At the start, the guest lies over 1 Å from its place in the hop of the host's own atom."], "substitution_energy_eV": {"r²SCAN": 3.3, "PBEsol": 3.44, "RPBE": 3.36}, "barrier_of_the_host's_own_atom_eV": {"r²SCAN": 0.21, "PBEsol": 0.24, "RPBE": 0.19}, "vacancy's_formation_energy_with_no_guest_eV": {"r²SCAN": 2.15, "PBEsol": 2.3, "RPBE": 2.03}, "in_r²SCAN": {"with_no_vacancy": {"distance_from_the_site_Å": 0.1, "neighbours": {"Ru": {"count": 6, "shortest_Å": 2.57, "mean_Å": 2.79}, "Ta": {"count": 6, "shortest_Å": 2.68, "mean_Å": 2.86}}, "charge_e": 0.7, "volume_Å³": 6.3, "moment_μB": 0.0}, "at_the_start": {"neighbours": {"Ru": {"count": 6, "shortest_Å": 2.65, "mean_Å": 2.92}, "Ta": {"count": 7, "shortest_Å": 2.75, "mean_Å": 3.11}}, "charge_e": 0.71, "volume_Å³": 7.0, "moment_μB": 0.0, "atoms_near": "Ru -0.13 2.20 1.47; Ta -1.24 -1.19 -2.15; Ta -1.00 -0.78 2.45; Ta 1.16 0.57 -2.45; Ru -0.05 -2.77 0.06; Ru 1.87 2.03 -0.51; Ta 1.99 0.70 1.99; Ru -2.33 1.62 -0.95; Ru -2.80 -1.07 -0.21; Ru -2.78 0.94 1.55; Ta 1.81 -2.36 -1.72; Ta 3.50 0.08 -0.63; Ta -0.44 3.16 -1.61"}}}, {"hop": 2, "cell": 1, "between_sites_of": "Ta", "no_barrier": "The guest hardly rests at its start, as its path rises by under 0.05 eV, on the band or in the single points.", "no_binding": "The pair falls from its start with hardly any barrier, so that is no resting place.", "substitution_energy_eV": {"r²SCAN": 2.49, "PBEsol": 2.65, "RPBE": 2.55}, "barrier_of_the_host's_own_atom_eV": {"r²SCAN": 0.49, "PBEsol": 0.47, "RPBE": 0.48}, "vacancy's_formation_energy_with_no_guest_eV": {"r²SCAN": 2.5, "PBEsol": 2.61, "RPBE": 2.3}, "in_r²SCAN": {"with_no_vacancy": {"distance_from_the_site_Å": 0.2, "neighbours": {"Ru": {"count": 7, "shortest_Å": 2.79, "mean_Å": 2.99}, "Ta": {"count": 7, "shortest_Å": 2.66, "mean_Å": 3.02}}, "charge_e": 0.73, "volume_Å³": 6.8, "moment_μB": 0.0}, "at_the_start": {"neighbours": {"Ru": {"count": 7, "shortest_Å": 2.76, "mean_Å": 2.97}, "Ta": {"count": 5, "shortest_Å": 2.72, "mean_Å": 3.07}}, "charge_e": 0.74, "volume_Å³": 7.3, "moment_μB": 0.0, "atoms_near": "Ta -2.09 0.79 1.55; Ru -0.33 -1.58 2.23; Ru 1.71 2.13 -0.46; Ta 0.82 -0.64 -2.58; Ru 0.74 -2.64 -0.73; Ru 2.71 -0.33 -0.78; Ru 0.41 1.96 2.31; Ta -0.49 3.15 0.18; Ru -2.43 1.86 -0.90; Ta -1.71 -2.71 0.35; Ru -3.27 -0.67 -0.40; Ta -0.36 2.26 -2.60"}}}, {"hop": 3, "cell": 2, "between_sites_of": "Ru", "barrier_eV": {"r²SCAN": 0.19, "PBEsol": 0.13, "RPBE": 0.14}, "substitution_energy_eV": {"r²SCAN": 3.15, "PBEsol": 3.25, "RPBE": 3.15}, "binding_to_the_vacancy_eV": {"r²SCAN": 0.28, "PBEsol": 0.33, "RPBE": 0.31}, "activation_over_the_host's_own_atom_eV": {"r²SCAN": -1.28, "PBEsol": -1.28, "RPBE": -1.21}, "barrier_of_the_host's_own_atom_eV": {"r²SCAN": 1.19, "PBEsol": 1.08, "RPBE": 1.04}, "vacancy's_formation_energy_with_no_guest_eV": {"r²SCAN": 2.29, "PBEsol": 2.21, "RPBE": 2.06}, "log10_of_the_hop's_rate_per_s": {"100 °C": {"r²SCAN": 10.3, "PBEsol": 11.2, "RPBE": 11.0, "spread": 0.9}, "400 °C": {"r²SCAN": 11.7, "PBEsol": 12.2, "RPBE": 12.1, "spread": 0.5}}, "in_r²SCAN": {"with_no_vacancy": {"distance_from_the_site_Å": 0.2, "neighbours": {"Ru": {"count": 5, "shortest_Å": 2.65, "mean_Å": 2.8}, "Ta": {"count": 8, "shortest_Å": 2.82, "mean_Å": 3.05}}, "charge_e": 0.71, "volume_Å³": 6.6, "moment_μB": 0.0}, "at_the_start": {"neighbours": {"Ru": {"count": 4, "shortest_Å": 2.76, "mean_Å": 2.82}, "Ta": {"count": 8, "shortest_Å": 2.77, "mean_Å": 3.11}}, "charge_e": 0.72, "volume_Å³": 7.2, "moment_μB": 0.0, "atoms_near": "Ru 1.49 -1.72 1.55; Ta 2.24 1.24 1.06; Ru -1.22 -0.94 -2.31; Ru -0.35 0.15 2.79; Ta 0.21 -2.74 -0.78; Ta -0.15 2.89 -0.20; Ru -2.17 1.50 -1.29; Ta 0.50 1.22 -2.69; Ta -2.90 -0.89 -0.29; Ta -2.39 1.71 1.29; Ta -1.19 -2.47 1.80"}, "at_the_top": {"neighbours": {"Ru": {"count": 6, "shortest_Å": 2.67, "mean_Å": 3.12}, "Ta": {"count": 7, "shortest_Å": 2.71, "mean_Å": 3.16}}, "charge_e": 0.73, "volume_Å³": 7.5, "moment_μB": 0.0, "atoms_near": "Ru 0.76 -1.54 2.05; Ta -0.38 1.58 -2.17; Ta 1.46 1.44 1.82; Ta -0.65 -2.68 -0.23; Ru -2.13 -0.62 -1.69; Ru 1.60 2.59 -0.63; Ta -0.90 3.00 0.48; Ru -1.05 0.39 3.02; Ta 2.29 -2.39 -0.33; Ru 0.02 -2.15 -2.68; Ru -2.94 1.77 -0.61"}, "moving_most_across_the_top": "the guest", "jump_Å": 2.43, "neighbours_left_behind": 7, "other_atoms_that_moved_over_1_Å": [], "band": [[0.0, 0.0], [0.1, 0.03], [0.5, 0.09], [1.1, 0.19], [1.7, 0.07], [2.2, -0.13], [2.2, -0.19], [2.3, -0.12], [2.4, -0.03], [2.4, -0.02], [2.4, -0.03]], "band's_warnings": ["neb_end_point"], "moved_with_spin": false, "rise_in_the_cell's_pressure_from_start_to_top_GPa": -0.08, "estimated_change_at_a_relaxed_volume_eV": {"barrier": 0.0}}}, {"hop": 4, "cell": 3, "between_sites_of": "Ta", "barrier_eV": {"r²SCAN": 0.23, "PBEsol": 0.23, "RPBE": 0.2}, "end_over_start_eV": {"r²SCAN": -0.94, "PBEsol": -1.12, "RPBE": -0.82}, "substitution_energy_eV": {"r²SCAN": 2.85, "PBEsol": 2.99, "RPBE": 2.85}, "binding_to_the_vacancy_eV": {"r²SCAN": 0.21, "PBEsol": 0.17, "RPBE": 0.22}, "activation_over_the_host's_own_atom_eV": {"r²SCAN": -1.16, "PBEsol": -0.95, "RPBE": -1.09}, "barrier_of_the_host's_own_atom_eV": {"r²SCAN": 1.18, "PBEsol": 1.02, "RPBE": 1.07}, "vacancy's_formation_energy_with_no_guest_eV": {"r²SCAN": 3.33, "PBEsol": 3.53, "RPBE": 3.11}, "log10_of_the_hop's_rate_per_s": {"100 °C": {"r²SCAN": 9.8, "PBEsol": 9.8, "RPBE": 10.1, "spread": 0.3}, "400 °C": {"r²SCAN": 11.4, "PBEsol": 11.4, "RPBE": 11.6, "spread": 0.2}}, "in_r²SCAN": {"with_no_vacancy": {"distance_from_the_site_Å": 0.1, "neighbours": {"Ru": {"count": 9, "shortest_Å": 2.7, "mean_Å": 2.93}, "Ta": {"count": 6, "shortest_Å": 2.82, "mean_Å": 3.2}}, "charge_e": 0.74, "volume_Å³": 6.9, "moment_μB": 0.0}, "at_the_start": {"neighbours": {"Ru": {"count": 9, "shortest_Å": 2.7, "mean_Å": 2.94}, "Ta": {"count": 5, "shortest_Å": 2.82, "mean_Å": 3.32}}, "charge_e": 0.74, "volume_Å³": 7.2, "moment_μB": 0.0, "atoms_near": "Ru -2.52 0.32 0.92; Ru -2.01 -0.47 -1.75; Ru 1.23 0.67 -2.39; Ru -1.11 2.58 -0.03; Ta 1.69 0.04 2.26; Ru 1.23 -2.31 1.05; Ru 1.10 -2.00 -1.86; Ru -0.78 1.56 2.61; Ta 2.99 -0.88 -0.48; Ru -1.29 -1.36 2.68; Ru 2.92 1.60 0.00; Ta -1.25 1.91 -2.59; Ta 1.10 2.87 1.68"}, "at_the_top": {"neighbours": {"Ru": {"count": 7, "shortest_Å": 2.56, "mean_Å": 2.87}, "Ta": {"count": 5, "shortest_Å": 3.16, "mean_Å": 3.44}}, "charge_e": 0.75, "volume_Å³": 7.7, "moment_μB": 0.0, "atoms_near": "Ru 1.93 -1.34 1.02; Ru -1.51 0.83 -1.90; Ru -2.03 1.40 0.90; Ru 1.72 -1.05 -1.93; Ru -0.88 -0.35 2.71; Ta 2.11 1.10 2.07; Ru 1.66 1.68 -2.31; Ru -0.50 3.34 -0.19; Ta -0.38 -2.03 -2.71; Ta 1.09 -3.22 -0.58; Ta 3.52 0.19 -0.57"}, "moving_most_across_the_top": "the guest", "at_the_end": {"neighbours": {"Ru": {"count": 10, "shortest_Å": 2.67, "mean_Å": 2.99}, "Ta": {"count": 6, "shortest_Å": 2.98, "mean_Å": 3.17}}, "charge_e": 0.75, "volume_Å³": 6.9, "moment_μB": 0.0}, "jump_Å": 2.95, "neighbours_left_behind": 8, "other_atoms_that_moved_over_1_Å": ["Ta 2.2", "Ru 1.1"], "band": [[0.0, 0.0], [0.4, 0.05], [1.2, 0.18], [2.1, -0.15], [2.8, -0.58], [2.8, -0.65], [2.9, -0.9], [3.0, -0.98]], "moved_with_spin": false, "rise_in_the_cell's_pressure_from_start_to_top_GPa": 0.03, "estimated_change_at_a_relaxed_volume_eV": {"barrier": 0.0}}, "notes_on_the_results": {"doubts": ["At the end, a host atom lies over 1 Å from its place in the hop of the host's own atom."]}}], "run_times": ["r²SCAN relaxations and elastic bands in our DFT code, for a hop into a vacancy, 4 runs (99 atoms): 35 to 49 s each on one H200.", "searches for lower electronic states, and single points in r²SCAN, PBEsol and RPBE, in our DFT code, 7 runs (99 to 100 atoms): 46 to 170 s each on one H200.", "a search for paths on the learned potential PET-MAD-S 1.6, 4 runs (99 atoms): 43 to 309 s each on 4 vCPUs (AMD EPYC).", "r²SCAN relaxations and elastic bands in our DFT code, for a hop into a vacancy, 4 runs (99 atoms): 629 to 1,576 s each on 16 vCPUs (AMD EPYC, AMD EPYC 9755, Intel Xeon).", "searches for lower electronic states, and single points in r²SCAN, PBEsol and RPBE, in our DFT code, 4 runs (99 atoms): 62 to 186 s each on one H100.", "r²SCAN relaxations in our DFT code, of a guest on the host's site, 4 runs (100 atoms): 247 to 612 s each on 8 vCPUs (AMD EPYC, Intel Xeon).", "searches for lower electronic states, and single points in r²SCAN, PBEsol and RPBE, in our DFT code, 4 runs (100 atoms): 1,494 to 3,761 s each on 16 vCPUs (AMD EPYC, AMD EPYC 9755, Intel Xeon).", "r²SCAN relaxation of an element's crystal in our DFT code, 3 runs (1 to 2 atoms): 8 to 12 s each on 8 vCPUs (AMD EPYC).", "PBEsol relaxation of an element's crystal in our DFT code, 3 runs (1 to 2 atoms): 6 to 9 s each on 8 vCPUs (AMD EPYC).", "RPBE relaxation of an element's crystal in our DFT code, 3 runs (1 to 2 atoms): 7 to 9 s each on 8 vCPUs (AMD EPYC)."]}